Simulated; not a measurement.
{"material": "amorphous As₃₁Ag₁₁S₅₈", "nominal_atomic_percent": {"Ag": 11.0, "As": 31.0, "S": 58.0}, "how_its_cells_were_made": "The learned potential PET-MAD-S 1.6 cooled 6 melts of about 100 atoms (starting temperature 1100 to 1200 K) at 12 to 14 K/ps, under 1 GPa and with its pressure corrected to DFT's, to 45% of their starting temperature, and then to 300 K in a few ps. VASP, in r²SCAN+rVV10 without spin, then relaxed each glass's atoms and volume at 0 K. The melts were cooled under a load, which was chosen to bring six trial glasses near their measured densities. So fast a quench leaves more disorder than a real glass has, and the composition may really crystallise or unmix.", "cell": "Number 5 of 6. One cell's values scatter about the glass's.", "atoms_in_the_cell": {"Ag": 11, "As": 31, "S": 58}, "structure": {"method": "A learned potential's quench, last relaxed in r²SCAN+rVV10 by our DFT code.", "cubic_cell_side_angstrom": 13.389, "positions_angstrom": {"Ag": [[8.06, 5.81, 10.51], [4.84, 3.1, 1.34], [1.66, 1.45, 13.37], [11.56, 9.64, 5.85], [8.07, 2.64, 7.38], [13.2, 0.42, 9.43], [10.09, 10.81, 2.11], [12.82, 2.46, 6.31], [0.46, 2.91, 2.31], [6.07, 3.72, 10.8], [5.38, 3.63, 7.86]], "As": [[8.82, 12.23, 12.41], [11.71, 7.56, 3.05], [1.13, 5.27, 4.54], [3.57, 6.16, 9.42], [6.21, 8.38, 11.66], [6.29, 10.61, 4.22], [4.59, 13.17, 1.63], [9.45, 10.22, 8.14], [8.1, 0.11, 2.45], [2.26, 3.3, 10.71], [8.27, 5.07, 4.79], [4.07, 0.25, 9.92], [2.09, 10.95, 5.91], [13.2, 6.63, 0.32], [7.06, 6.03, 0.9], [10.33, 1.94, 4.43], [6.11, 10.54, 12.92], [6.82, 8.4, 6.52], [10.57, 13.18, 7.01], [2.31, 1.14, 8.21], [11.5, 11.17, 10.59], [8.99, 1.99, 11.32], [11.93, 7.07, 8.27], [11.73, 4.87, 10.93], [0.76, 9.74, 8.62], [11.35, 2.15, 0.02], [4.26, 7.0, 4.44], [3.7, 9.56, 2.1], [0.76, 11.7, 12.9], [13.22, 11.5, 3.65], [2.97, 8.7, 12.06]], "S": [[3.66, 1.33, 6.31], [9.65, 3.59, 12.82], [7.98, 7.24, 12.52], [1.24, 13.3, 11.43], [5.08, 9.98, 6.0], [11.24, 1.37, 11.26], [8.15, 9.52, 5.08], [13.15, 13.34, 2.25], [6.01, 0.73, 3.15], [6.99, 11.71, 11.17], [3.51, 8.38, 9.85], [5.91, 12.57, 7.57], [2.13, 5.4, 2.41], [8.85, 0.81, 5.84], [11.04, 11.38, 4.19], [8.78, 6.48, 6.71], [12.49, 11.33, 8.52], [12.25, 12.49, 0.62], [5.87, 0.9, 8.64], [8.86, 10.34, 0.16], [2.98, 5.74, 5.8], [0.55, 12.61, 5.5], [2.62, 8.43, 3.8], [9.42, 7.32, 2.77], [10.67, 7.25, 6.32], [0.61, 9.08, 6.44], [10.36, 4.04, 5.18], [5.85, 9.01, 2.6], [7.58, 0.36, 0.3], [6.53, 4.11, 13.37], [4.19, 2.06, 11.28], [8.92, 2.23, 2.7], [12.52, 8.64, 1.22], [4.62, 7.48, 13.01], [3.14, 1.47, 1.95], [11.42, 1.59, 8.04], [4.33, 12.87, 6.04], [6.67, 3.85, 5.6], [3.51, 11.64, 3.05], [9.2, 12.44, 8.71], [3.87, 10.76, 12.11], [13.33, 5.33, 7.84], [13.27, 3.37, 13.34], [10.18, 9.37, 10.13], [2.44, 11.22, 8.12], [13.16, 10.05, 11.69], [1.09, 3.02, 4.69], [4.14, 5.43, 2.73], [12.3, 5.56, 2.17], [8.4, 3.39, 9.67], [5.75, 5.85, 9.06], [2.71, 3.36, 8.46], [3.24, 5.18, 11.5], [7.45, 9.25, 8.54], [9.19, 5.57, 1.69], [10.41, 5.7, 9.27], [0.38, 5.55, 9.83], [11.52, 6.73, 12.21]]}}, "density": {"method": "The volume that VASP's r²SCAN+rVV10 gave after the learned potential's quench.", "known_error": "It was about 4% under the measured density in 32 chalcogenide glasses and films.", "g_per_cm3": 3.71}, "thermal_conductivity": {"method": "Calculated by the harmonic theory of Allen and Feldman, in r²SCAN+rVV10 without spin, by our plane-wave PAW DFT code. That relaxed the cell's atoms again at its volume, to 0.003 eV/Å, and found its force constants by perturbation theory, at 420 eV and Γ. They were interpolated to 4×4×4 wavevectors, with the long-ranged forces of the Born charges. A mode's diffusivity sums its couplings to the others by the heat flux, and we gave that sum's delta function a Gaussian's standard deviation of 0.55 meV, which is four spacings of the lower half of the modes. The modes have Bose–Einstein statistics, and the structure is frozen at every temperature. Anharmonicity, the long free paths of sound waves, any electrons' heat and a film's interfaces are left out.", "known_error": "It usually reads low, and it failed its check on changes. For about 35 chalcogenide glasses and films at room temperature, it gave a median of about 0.75 of the measured value, and 0.6 to 1.15 for eight in ten. Most bulk selenides read about 0.7, as did Ge₂Sb₂Te₅, the best-measured film, while one laboratory's films and two Te-rich glasses mostly read high. It followed the changes among bulk Ge–Ga–Se glasses, but among like tellurides it did worse than assuming none. Other temperatures are unchecked, and many such glasses soften or crystallise below 600 K.", "cautions": ["Some of these results are doubtful; see the notes after them."], "at_300_k_w_per_m_k": 0.196, "along_x_y_and_z_at_300_k_w_per_m_k": [0.186, 0.206, 0.196], "by_temperature_w_per_m_k": {"100 K": 0.162, "150 K": 0.18, "200 K": 0.188, "250 K": 0.193, "300 K": 0.196, "400 K": 0.199, "500 K": 0.201, "600 K": 0.202}, "notes_on_the_results": {"cautions": ["In this cell, some interpolated modes away from Γ are imaginary, and are left out."]}}, "dielectric_response": {"method": "Perturbation theory in r²SCAN+rVV10 by our DFT code, on one shifted k-point, with the ions' part from the harmonic modes at Γ. One soft mode can dominate that part in a cell.", "known_error": "These weren't checked against measurements, and defect levels in a quenched cell's gap can inflate them. In 99 chalcogenide cells the electronic constant was a median 6% above that of a method in VASP, and the static one 9%.", "electronic_dielectric_constant": 7.31, "static_dielectric_constant": 12.3, "mean_born_charges_e": {"Ag": 0.91, "As": 2.04, "S": -1.26}}, "run_times": ["r²SCAN+rVV10 relaxation, perturbation theory with a field and Allen–Feldman sums in our DFT code (100 atoms): 973 s on 16 vCPUs (AMD EPYC)."]}